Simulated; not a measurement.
{"formula": "Y2GaSn2", "space_group": "C2/m", "property": "electric field gradients and quadrupole couplings", "method": {"name": "r²SCAN", "program": "dft", "known_error": "In our tests on 74 crystals, 83 quadrupole couplings of various elements lay typically 10% from the measured ones, and within 25% four times in five, though small ones can be far off."}, "notes": ["The gradients are for atoms at rest. Vzz is the tensor's principal value of largest size. A coupling is the size of eQVzz/h, for the isotope's tabulated quadrupole moment Q (Stone, IAEA, INDC(NDS)-0833, 2021). A site's number counts its element's sites in the structure's order.", "Spin–orbit coupling is left out, which can move the gradients at and beside Sn. In our tests it moved some heavy elements' by next to nothing, and Bi's in Bi₂Se₃ by over half."], "caution": "Some of these results are doubtful; see the notes after them.", "values": {"sites": {"Y1": {"Vzz_1e21_V_per_m2": 2.21, "asymmetry": 0.13}, "Y2": {"Vzz_1e21_V_per_m2": 1.21, "asymmetry": 0.77}, "Ga": {"Vzz_1e21_V_per_m2": 1.16, "asymmetry": 0.48, "Vzz_axis": "at 57° to its shortest bond (to Sn)", "isotope": "69Ga", "quadrupole_coupling_size_MHz": 4.78, "highest_NQR_line_MHz": 2.48}, "Sn1": {"Vzz_1e21_V_per_m2": 8.84, "asymmetry": 0.41}, "Sn2": {"Vzz_1e21_V_per_m2": -11.9, "asymmetry": 0.58}}}, "structure": {"cell": {"a": 11.494, "b": 4.38, "c": 11.387, "beta": 117.05}, "sites": [["Y", "4i", 0.0909, 0, 0.4032], ["Y", "4i", 0.3015, 0, 0.8391], ["Ga", "4i", 0.4705, 0, 0.2177], ["Sn", "4i", 0.0801, 0, 0.9335], ["Sn", "4i", 0.3509, 0, 0.3772]], "relaxed_in": "r²SCAN", "starting_structure": "a guess, made by putting other elements into a known structure and scaling its cell"}, "ground_state": {"method": "r²SCAN", "program": "dft", "energy_above_hull_meV_per_atom": 83, "magnetic_order": "none"}, "notes_on_the_results": {"notes": ["By Löwdin's projections, Ga's p orbital along the axis of Vzz holds 0.78 electrons, and the two across it 0.78 each on average. These counts move charge from anions to cations, so they compare only between sites with like neighbours, and to about 0.03 electron. In our tests an imbalance of under 0.2 electron followed the gradient poorly.", "At Y1, Y2, Sn1 and Sn2, a coarser mesh of k-points may change the gradient by up to a quarter, or by 0.04 × 10²¹ V/m² where it is small."]}, "run_times": {"this_property": ["r²SCAN single point with electric field gradients, 2 runs (10 atoms): 24 s (960 k-points) and 36 s (1,680 k-points) on 16 vCPUs (AMD EPYC).", "r²SCAN single point (10 atoms, 450 k-points): 20 s on 16 vCPUs (AMD EPYC).", "Together these used 21 vCPU-minutes."]}}